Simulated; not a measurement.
{"formula": "C22H24CuN4O4", "space_group": "P-1", "property": "infrared spectrum", "method": {"name": "r²SCAN+rVV10, from the harmonic vibrations at Γ and the Born charges, with those charges from Berry phases, and with the electronic permittivity in HSE06", "program": "dft", "known_error": "In our tests of r²SCAN on 200 measured infrared and Raman lines of 41 crystals, half of the frequencies were within 1.6% and nine in ten within 7%, soft ones worst, but no intensity was compared with a measurement; none of those tests was on a magnet."}, "notes": ["In our tests HSE06's electronic permittivity was 5% below the measured one in MnO, and 7 to 25% below PBEsol+U's in four oxides.", "By symmetry, the optical modes are 81Ag, seen in Raman spectra alone; and 81Au, seen in infrared spectra alone.", "Only a few kinds of bond are examined in naming a mode's motion, so it may also stretch others.", "The lines are at their harmonic, transverse frequencies. Stability away from Γ wasn't calculated. Intensities are areas, averaged over directions and for a mole of the formula as it's written. A relative one has the largest as 100, and is null where symmetry forbids the line. Only the main shares of the kinetic energy are given.", "Harmonic stretches of bonds to H lie several per cent above the real ones.", "The remaining notes are on the crystal's structure and ground state.", "r²SCAN binds monovalent Cu in oxides too weakly against divalent Cu and the metal, by about 0.1 eV for each Cu atom in our test against measurement. So it makes Cu₂O unstable against CuO and Cu, though the real one is stable.", "Without a U, the gap in r²SCAN+rVV10 of a compound with moments on an open d shell can be several times too narrow.", "r²SCAN+rVV10 can choose the wrong magnetic order, or give one to a crystal that really has none."], "caution": "Some of these results are doubtful; see the notes after them.", "values": {"infrared_active_lines": 81, "strongest_line_cm-1": 3105, "its_intensity_km_per_mol": 5312, "total_intensity_km_per_mol": 11902, "highest_polar_longitudinal_frequency_cm-1": 3252, "lines": [{"frequency_cm-1": 46, "symmetry": "Ag", "relative_intensity": null, "raman_active": true, "kinetic_energy": "C 76%", "motion": "shifts C₇H₆N₂ groups"}, {"frequency_cm-1": 58, "symmetry": "Au", "relative_intensity": 0, "raman_active": false, "kinetic_energy": "C 64%"}, {"frequency_cm-1": 68, "symmetry": "Au", "relative_intensity": 0, "raman_active": false, "kinetic_energy": "C 54%, O 24%"}, {"frequency_cm-1": 75, "symmetry": "Au", "relative_intensity": 0, "raman_active": false, "kinetic_energy": "C 67%"}, {"frequency_cm-1": 82, "symmetry": "Ag", "relative_intensity": null, "raman_active": true, "kinetic_energy": "C 60%, O 24%", "motion": "turns C₈H₁₂O₄ groups"}, {"frequency_cm-1": 90, "symmetry": "Au", "relative_intensity": 0, "raman_active": false, "kinetic_energy": "C 62%"}, {"frequency_cm-1": 92, "symmetry": "Ag", "relative_intensity": null, "raman_active": true, "kinetic_energy": "O 66%, C 28%", "motion": "turns C₈H₁₂O₄ groups"}, {"frequency_cm-1": 104, "symmetry": "Ag", "relative_intensity": null, "raman_active": true, "kinetic_energy": "C 76%"}, {"frequency_cm-1": 116, "symmetry": "Au", "relative_intensity": 0, "raman_active": false, "kinetic_energy": "C 59%, N 18%", "motion": "turns C₇H₆N₂ groups"}, {"frequency_cm-1": 117, "symmetry": "Ag", "relative_intensity": null, "raman_active": true, "kinetic_energy": "C 52%, N 28%", "motion": "turns C₇H₆N₂ groups"}, {"frequency_cm-1": 119, "symmetry": "Ag", "relative_intensity": null, "raman_active": true, "kinetic_energy": "C 71%"}, {"frequency_cm-1": 124, "symmetry": "Au", "relative_intensity": 0, "raman_active": false, "kinetic_energy": "C 41%, O 36%"}, {"frequency_cm-1": 135, "symmetry": "Ag", "relative_intensity": null, "raman_active": true, "kinetic_energy": "C 54%, O 18%, N 17%"}, {"frequency_cm-1": 141, "symmetry": "Au", "relative_intensity": 0, "raman_active": false, "kinetic_energy": "C 63%, H 22%", "motion": "bends C₈H₁₂O₄ groups"}, {"frequency_cm-1": 150, "symmetry": "Au", "relative_intensity": 0, "raman_active": false, "kinetic_energy": "C 66%"}, {"frequency_cm-1": 152, "symmetry": "Ag", "relative_intensity": null, "raman_active": true, "kinetic_energy": "C 42%, O 32%, N 21%"}, {"frequency_cm-1": 178, "symmetry": "Au", "relative_intensity": 0, "raman_active": false, "kinetic_energy": "C 47%, Cu 17%, H 15%"}, {"frequency_cm-1": 181, "symmetry": "Au", "relative_intensity": 0, "raman_active": false, "kinetic_energy": "Cu 41%, C 26%, O 23%"}, {"frequency_cm-1": 182, "symmetry": "Ag", "relative_intensity": null, "raman_active": true, "kinetic_energy": "C 48%, H 38%", "motion": "bends C₈H₁₂O₄ groups"}, {"frequency_cm-1": 191, "symmetry": "Ag", "relative_intensity": null, "raman_active": true, "kinetic_energy": "C 53%, H 36%", "motion": "bends C₈H₁₂O₄ groups"}, {"frequency_cm-1": 202, "symmetry": "Au", "relative_intensity": 1, "raman_active": false, "kinetic_energy": "O 56%, C 19%, Cu 18%"}, {"frequency_cm-1": 212, "symmetry": "Ag", "relative_intensity": null, "raman_active": true, "kinetic_energy": "O 56%, C 35%"}, {"frequency_cm-1": 227, "symmetry": "Au", "relative_intensity": 0, "raman_active": false, "kinetic_energy": "C 46%, H 27%"}, {"frequency_cm-1": 230, "symmetry": "Ag", "relative_intensity": null, "raman_active": true, "kinetic_energy": "O 41%, C 34%, N 18%"}, {"frequency_cm-1": 235, "symmetry": "Au", "relative_intensity": 0, "raman_active": false, "kinetic_energy": "C 70%, H 18%", "motion": "bends C₇H₆N₂ groups"}, {"frequency_cm-1": 261, "symmetry": "Au", "relative_intensity": 2, "raman_active": false, "kinetic_energy": "O 44%, C 30%", "motion": "bends C₈H₁₂O₄ groups"}, {"frequency_cm-1": 270, "symmetry": "Ag", "relative_intensity": null, "raman_active": true, "kinetic_energy": "C 75%, H 18%", "motion": "bends C₇H₆N₂ groups"}, {"frequency_cm-1": 277, "symmetry": "Ag", "relative_intensity": null, "raman_active": true, "kinetic_energy": "C 48%, H 30%, O 22%", "motion": "bends C₈H₁₂O₄ groups"}, {"frequency_cm-1": 304, "symmetry": "Au", "relative_intensity": 0, "raman_active": false, "kinetic_energy": "N 36%, Cu 32%, C 22%"}, {"frequency_cm-1": 305, "symmetry": "Ag", "relative_intensity": null, "raman_active": true, "kinetic_energy": "N 57%, C 29%", "motion": "bends C₇H₆N₂ groups"}, {"frequency_cm-1": 323, "symmetry": "Au", "relative_intensity": 0, "raman_active": false, "kinetic_energy": "Cu 37%, N 31%, C 22%"}, {"frequency_cm-1": 351, "symmetry": "Ag", "relative_intensity": null, "raman_active": true, "kinetic_energy": "C 65%, H 22%", "motion": "bends C₈H₁₂O₄ groups"}, {"frequency_cm-1": 353, "symmetry": "Au", "relative_intensity": 2, "raman_active": false, "kinetic_energy": "C 29%, Cu 26%, H 22%", "motion": "bends C₈H₁₂O₄ groups"}, {"frequency_cm-1": 392, "symmetry": "Ag", "relative_intensity": null, "raman_active": true, "kinetic_energy": "C 62%, O 21%, H 16%", "motion": "bends C₈H₁₂O₄ groups"}, {"frequency_cm-1": 434, "symmetry": "Ag", "relative_intensity": null, "raman_active": true, "kinetic_energy": "C 71%, H 28%", "motion": "bends C₇H₆N₂ groups"}, {"frequency_cm-1": 435, "symmetry": "Au", "relative_intensity": 0, "raman_active": false, "kinetic_energy": "C 70%, H 29%", "motion": "bends C₇H₆N₂ groups"}, {"frequency_cm-1": 452, "symmetry": "Ag", "relative_intensity": null, "raman_active": true, "kinetic_energy": "C 59%, N 25%, H 15%", "motion": "bends C₇H₆N₂ groups"}, {"frequency_cm-1": 456, "symmetry": "Au", "relative_intensity": 0, "raman_active": false, "kinetic_energy": "C 56%, N 24%, H 15%", "motion": "bends C₇H₆N₂ groups"}, {"frequency_cm-1": 470, "symmetry": "Au", "relative_intensity": 0, "raman_active": false, "kinetic_energy": "O 35%, C 32%, H 28%", "motion": "bends C₈H₁₂O₄ groups"}, {"frequency_cm-1": 476, "symmetry": "Ag", "relative_intensity": null, "raman_active": true, "kinetic_energy": "O 49%, C 25%, H 25%", "motion": "bends C₈H₁₂O₄ groups"}, {"frequency_cm-1": 501, "symmetry": "Au", "relative_intensity": 0, "raman_active": false, "kinetic_energy": "C 57%, O 23%, H 19%", "motion": "bends C₈H₁₂O₄ groups"}, {"frequency_cm-1": 558, "symmetry": "Au", "relative_intensity": 0, "raman_active": false, "kinetic_energy": "C 77%, N 17%", "motion": "bends C₇H₆N₂ groups"}, {"frequency_cm-1": 558, "symmetry": "Ag", "relative_intensity": null, "raman_active": true, "kinetic_energy": "C 77%, N 17%", "motion": "bends C₇H₆N₂ groups"}, {"frequency_cm-1": 595, "symmetry": "Ag", "relative_intensity": null, "raman_active": true, "kinetic_energy": "C 69%, H 19%", "motion": "bends C₇H₆N₂ groups"}, {"frequency_cm-1": 599, "symmetry": "Au", "relative_intensity": 0, "raman_active": false, "kinetic_energy": "C 70%, H 18%", "motion": "bends C₇H₆N₂ groups"}, {"frequency_cm-1": 633, "symmetry": "Au", "relative_intensity": 1, "raman_active": false, "kinetic_energy": "N 45%, C 33%, H 19%", "motion": "bends C₇H₆N₂ groups"}, {"frequency_cm-1": 634, "symmetry": "Ag", "relative_intensity": null, "raman_active": true, "kinetic_energy": "N 42%, C 34%, H 21%", "motion": "bends C₇H₆N₂ groups"}, {"frequency_cm-1": 641, "symmetry": "Ag", "relative_intensity": null, "raman_active": true, "kinetic_energy": "C 58%, O 21%", "motion": "bends C₇H₆N₂ groups"}, {"frequency_cm-1": 646, "symmetry": "Au", "relative_intensity": 2, "raman_active": false, "kinetic_energy": "O 45%, C 39%", "motion": "bends C₈H₁₂O₄ groups"}, {"frequency_cm-1": 648, "symmetry": "Ag", "relative_intensity": null, "raman_active": true, "kinetic_energy": "C 53%, O 26%"}, {"frequency_cm-1": 648, "symmetry": "Au", "relative_intensity": 0, "raman_active": false, "kinetic_energy": "C 73%, N 18%", "motion": "bends C₇H₆N₂ groups"}, {"frequency_cm-1": 711, "symmetry": "Ag", "relative_intensity": null, "raman_active": true, "kinetic_energy": "H 59%, C 32%", "motion": "bends C₈H₁₂O₄ groups"}, {"frequency_cm-1": 713, "symmetry": "Au", "relative_intensity": 0, "raman_active": false, "kinetic_energy": "H 68%, C 23%", "motion": "bends C₈H₁₂O₄ groups"}, {"frequency_cm-1": 751, "symmetry": "Au", "relative_intensity": 6, "raman_active": false, "kinetic_energy": "H 75%, C 24%", "motion": "bends C₇H₆N₂ groups"}, {"frequency_cm-1": 761, "symmetry": "Ag", "relative_intensity": null, "raman_active": true, "kinetic_energy": "H 71%, C 28%", "motion": "bends C₇H₆N₂ groups"}, {"frequency_cm-1": 763, "symmetry": "Au", "relative_intensity": 2, "raman_active": false, "kinetic_energy": "H 58%, C 31%", "motion": "bends C₈H₁₂O₄ groups"}, {"frequency_cm-1": 778, "symmetry": "Au", "relative_intensity": 0, "raman_active": false, "kinetic_energy": "C 80%", "motion": "bends C₇H₆N₂ groups"}, {"frequency_cm-1": 779, "symmetry": "Ag", "relative_intensity": null, "raman_active": true, "kinetic_energy": "C 78%, H 15%", "motion": "bends C₇H₆N₂ groups"}, {"frequency_cm-1": 794, "symmetry": "Au", "relative_intensity": 0, "raman_active": false, "kinetic_energy": "C 75%", "motion": "stretches C–C symmetrically"}, {"frequency_cm-1": 794, "symmetry": "Ag", "relative_intensity": null, "raman_active": true, "kinetic_energy": "C 74%"}, {"frequency_cm-1": 814, "symmetry": "Ag", "relative_intensity": null, "raman_active": true, "kinetic_energy": "C 44%, H 37%, O 19%", "motion": "bends C₈H₁₂O₄ groups"}, {"frequency_cm-1": 837, "symmetry": "Au", "relative_intensity": 8, "raman_active": false, "kinetic_energy": "H 85%", "motion": "bends C₇H₆N₂ groups"}, {"frequency_cm-1": 839, "symmetry": "Ag", "relative_intensity": null, "raman_active": true, "kinetic_energy": "H 86%", "motion": "bends C₇H₆N₂ groups"}, {"frequency_cm-1": 868, "symmetry": "Ag", "relative_intensity": null, "raman_active": true, "kinetic_energy": "H 68%, C 31%", "motion": "bends C₇H₆N₂ groups"}, {"frequency_cm-1": 871, "symmetry": "Au", "relative_intensity": 0, "raman_active": false, "kinetic_energy": "H 61%, C 32%", "motion": "bends C₇H₆N₂ groups"}, {"frequency_cm-1": 875, "symmetry": "Au", "relative_intensity": 1, "raman_active": false, "kinetic_energy": "H 37%, C 34%, O 27%"}, {"frequency_cm-1": 883, "symmetry": "Ag", "relative_intensity": null, "raman_active": true, "kinetic_energy": "H 75%, C 21%", "motion": "bends C₇H₆N₂ groups"}, {"frequency_cm-1": 887, "symmetry": "Au", "relative_intensity": 0, "raman_active": false, "kinetic_energy": "H 66%, C 27%", "motion": "bends C₇H₆N₂ groups"}, {"frequency_cm-1": 893, "symmetry": "Au", "relative_intensity": 0, "raman_active": false, "kinetic_energy": "C 57%, H 39%"}, {"frequency_cm-1": 894, "symmetry": "Ag", "relative_intensity": null, "raman_active": true, "kinetic_energy": "C 48%, H 48%", "motion": "bends C₈H₁₂O₄ groups"}, {"frequency_cm-1": 900, "symmetry": "Ag", "relative_intensity": null, "raman_active": true, "kinetic_energy": "C 55%, N 28%, H 15%", "motion": "bends C₇H₆N₂ groups"}, {"frequency_cm-1": 904, "symmetry": "Au", "relative_intensity": 0, "raman_active": false, "kinetic_energy": "C 53%, N 26%, H 21%", "motion": "bends C₇H₆N₂ groups"}, {"frequency_cm-1": 914, "symmetry": "Ag", "relative_intensity": null, "raman_active": true, "kinetic_energy": "O 39%, C 37%, H 22%"}, {"frequency_cm-1": 949, "symmetry": "Au", "relative_intensity": 0, "raman_active": false, "kinetic_energy": "H 72%, C 28%", "motion": "bends C₇H₆N₂ groups"}, {"frequency_cm-1": 953, "symmetry": "Ag", "relative_intensity": null, "raman_active": true, "kinetic_energy": "H 73%, C 27%", "motion": "bends C₇H₆N₂ groups"}, {"frequency_cm-1": 963, "symmetry": "Au", "relative_intensity": 0, "raman_active": false, "kinetic_energy": "H 45%, C 33%, O 21%", "motion": "bends C₈H₁₂O₄ groups"}, {"frequency_cm-1": 987, "symmetry": "Ag", "relative_intensity": null, "raman_active": true, "kinetic_energy": "H 78%, C 22%", "motion": "bends C₇H₆N₂ groups"}, {"frequency_cm-1": 991, "symmetry": "Ag", "relative_intensity": null, "raman_active": true, "kinetic_energy": "N 54%, C 35%", "motion": "bends C₇H₆N₂ groups"}, {"frequency_cm-1": 992, "symmetry": "Au", "relative_intensity": 0, "raman_active": false, "kinetic_energy": "H 76%, C 22%", "motion": "bends C₇H₆N₂ groups"}, {"frequency_cm-1": 994, "symmetry": "Au", "relative_intensity": 1, "raman_active": false, "kinetic_energy": "N 52%, C 35%", "motion": "bends C₇H₆N₂ groups"}, {"frequency_cm-1": 1003, "symmetry": "Au", "relative_intensity": 0, "raman_active": false, "kinetic_energy": "C 58%, H 36%", "motion": "bends C₈H₁₂O₄ groups"}, {"frequency_cm-1": 1016, "symmetry": "Ag", "relative_intensity": null, "raman_active": true, "kinetic_energy": "C 61%, H 31%", "motion": "stretches C–C"}, {"frequency_cm-1": 1028, "symmetry": "Ag", "relative_intensity": null, "raman_active": true, "kinetic_energy": "C 58%, H 41%", "motion": "stretches C–C"}, {"frequency_cm-1": 1029, "symmetry": "Au", "relative_intensity": 1, "raman_active": false, "kinetic_energy": "C 56%, H 41%", "motion": "stretches C–C"}, {"frequency_cm-1": 1070, "symmetry": "Au", "relative_intensity": 0, "raman_active": false, "kinetic_energy": "C 61%, H 37%", "motion": "stretches C–C"}, {"frequency_cm-1": 1071, "symmetry": "Ag", "relative_intensity": null, "raman_active": true, "kinetic_energy": "C 59%, H 40%", "motion": "stretches C–C antisymmetrically"}, {"frequency_cm-1": 1084, "symmetry": "Ag", "relative_intensity": null, "raman_active": true, "kinetic_energy": "C 59%, H 37%", "motion": "bends C₈H₁₂O₄ groups"}, {"frequency_cm-1": 1110, "symmetry": "Ag", "relative_intensity": null, "raman_active": true, "kinetic_energy": "C 52%, H 45%", "motion": "bends C₈H₁₂O₄ groups"}, {"frequency_cm-1": 1130, "symmetry": "Au", "relative_intensity": 0, "raman_active": false, "kinetic_energy": "H 63%, C 33%", "motion": "bends C₇H₆N₂ groups"}, {"frequency_cm-1": 1132, "symmetry": "Ag", "relative_intensity": null, "raman_active": true, "kinetic_energy": "H 59%, C 37%", "motion": "bends C₇H₆N₂ groups"}, {"frequency_cm-1": 1133, "symmetry": "Au", "relative_intensity": 1, "raman_active": false, "kinetic_energy": "H 80%, C 15%", "motion": "bends C₈H₁₂O₄ groups"}, {"frequency_cm-1": 1162, "symmetry": "Au", "relative_intensity": 0, "raman_active": false, "kinetic_energy": "H 88%", "motion": "bends C₇H₆N₂ groups"}, {"frequency_cm-1": 1167, "symmetry": "Ag", "relative_intensity": null, "raman_active": true, "kinetic_energy": "H 88%", "motion": "bends C₇H₆N₂ groups"}, {"frequency_cm-1": 1172, "symmetry": "Au", "relative_intensity": 0, "raman_active": false, "kinetic_energy": "H 72%, C 18%", "motion": "bends C₇H₆N₂ groups"}, {"frequency_cm-1": 1174, "symmetry": "Ag", "relative_intensity": null, "raman_active": true, "kinetic_energy": "H 73%, C 17%", "motion": "bends C₇H₆N₂ groups"}, {"frequency_cm-1": 1191, "symmetry": "Au", "relative_intensity": 1, "raman_active": false, "kinetic_energy": "H 76%, C 23%", "motion": "bends C₈H₁₂O₄ groups"}, {"frequency_cm-1": 1218, "symmetry": "Ag", "relative_intensity": null, "raman_active": true, "kinetic_energy": "H 68%, C 31%", "motion": "bends C₈H₁₂O₄ groups"}, {"frequency_cm-1": 1239, "symmetry": "Ag", "relative_intensity": null, "raman_active": true, "kinetic_energy": "C 45%, H 29%, N 26%"}, {"frequency_cm-1": 1239, "symmetry": "Au", "relative_intensity": 0, "raman_active": false, "kinetic_energy": "C 45%, H 28%, N 27%", "motion": "stretches C–N"}, {"frequency_cm-1": 1261, "symmetry": "Ag", "relative_intensity": null, "raman_active": true, "kinetic_energy": "H 65%, C 35%", "motion": "bends C₈H₁₂O₄ groups"}, {"frequency_cm-1": 1274, "symmetry": "Au", "relative_intensity": 0, "raman_active": false, "kinetic_energy": "H 76%, C 23%", "motion": "bends C₈H₁₂O₄ groups"}, {"frequency_cm-1": 1276, "symmetry": "Au", "relative_intensity": 2, "raman_active": false, "kinetic_energy": "H 55%, C 27%, N 18%", "motion": "bends C₇H₆N₂ groups"}, {"frequency_cm-1": 1277, "symmetry": "Ag", "relative_intensity": null, "raman_active": true, "kinetic_energy": "H 54%, C 28%, N 18%", "motion": "bends C₇H₆N₂ groups"}, {"frequency_cm-1": 1298, "symmetry": "Ag", "relative_intensity": null, "raman_active": true, "kinetic_energy": "C 60%, H 20%, N 19%", "motion": "stretches C–N"}, {"frequency_cm-1": 1301, "symmetry": "Au", "relative_intensity": 1, "raman_active": false, "kinetic_energy": "C 60%, H 21%, N 19%", "motion": "stretches C–N"}, {"frequency_cm-1": 1302, "symmetry": "Au", "relative_intensity": 0, "raman_active": false, "kinetic_energy": "H 70%, C 28%", "motion": "bends C₈H₁₂O₄ groups"}, {"frequency_cm-1": 1327, "symmetry": "Ag", "relative_intensity": null, "raman_active": true, "kinetic_energy": "H 88%", "motion": "bends C₈H₁₂O₄ groups"}, {"frequency_cm-1": 1329, "symmetry": "Ag", "relative_intensity": null, "raman_active": true, "kinetic_energy": "H 68%, C 27%", "motion": "bends C₈H₁₂O₄ groups"}, {"frequency_cm-1": 1331, "symmetry": "Au", "relative_intensity": 1, "raman_active": false, "kinetic_energy": "H 41%, C 35%, N 24%"}, {"frequency_cm-1": 1332, "symmetry": "Ag", "relative_intensity": null, "raman_active": true, "kinetic_energy": "H 45%, C 33%, N 22%"}, {"frequency_cm-1": 1338, "symmetry": "Au", "relative_intensity": 0, "raman_active": false, "kinetic_energy": "H 82%", "motion": "bends C₈H₁₂O₄ groups"}, {"frequency_cm-1": 1340, "symmetry": "Ag", "relative_intensity": null, "raman_active": true, "kinetic_energy": "H 79%, C 21%", "motion": "bends C₈H₁₂O₄ groups"}, {"frequency_cm-1": 1367, "symmetry": "Au", "relative_intensity": 4, "raman_active": false, "kinetic_energy": "H 52%, C 41%", "motion": "bends C₈H₁₂O₄ groups"}, {"frequency_cm-1": 1382, "symmetry": "Ag", "relative_intensity": null, "raman_active": true, "kinetic_energy": "H 51%, C 45%"}, {"frequency_cm-1": 1407, "symmetry": "Ag", "relative_intensity": null, "raman_active": true, "kinetic_energy": "C 88%", "motion": "stretches C–C antisymmetrically"}, {"frequency_cm-1": 1407, "symmetry": "Au", "relative_intensity": 2, "raman_active": false, "kinetic_energy": "C 86%", "motion": "stretches C–C antisymmetrically"}, {"frequency_cm-1": 1414, "symmetry": "Au", "relative_intensity": 8, "raman_active": false, "kinetic_energy": "C 54%, H 28%, O 18%"}, {"frequency_cm-1": 1416, "symmetry": "Ag", "relative_intensity": null, "raman_active": true, "kinetic_energy": "C 57%, O 23%, H 20%", "motion": "stretches C–O symmetrically"}, {"frequency_cm-1": 1449, "symmetry": "Au", "relative_intensity": 2, "raman_active": false, "kinetic_energy": "H 89%", "motion": "bends C₈H₁₂O₄ groups"}, {"frequency_cm-1": 1449, "symmetry": "Ag", "relative_intensity": null, "raman_active": true, "kinetic_energy": "H 91%", "motion": "bends C₈H₁₂O₄ groups"}, {"frequency_cm-1": 1457, "symmetry": "Au", "relative_intensity": 3, "raman_active": false, "kinetic_energy": "C 49%, H 41%"}, {"frequency_cm-1": 1457, "symmetry": "Ag", "relative_intensity": null, "raman_active": true, "kinetic_energy": "C 47%, H 45%"}, {"frequency_cm-1": 1460, "symmetry": "Au", "relative_intensity": 3, "raman_active": false, "kinetic_energy": "H 79%, C 18%", "motion": "bends C₈H₁₂O₄ groups"}, {"frequency_cm-1": 1461, "symmetry": "Ag", "relative_intensity": null, "raman_active": true, "kinetic_energy": "H 86%", "motion": "bends C₈H₁₂O₄ groups"}, {"frequency_cm-1": 1465, "symmetry": "Ag", "relative_intensity": null, "raman_active": true, "kinetic_energy": "H 84%", "motion": "bends C₈H₁₂O₄ groups"}, {"frequency_cm-1": 1481, "symmetry": "Au", "relative_intensity": 0, "raman_active": false, "kinetic_energy": "H 86%", "motion": "bends C₈H₁₂O₄ groups"}, {"frequency_cm-1": 1493, "symmetry": "Au", "relative_intensity": 1, "raman_active": false, "kinetic_energy": "C 57%, H 38%"}, {"frequency_cm-1": 1495, "symmetry": "Ag", "relative_intensity": null, "raman_active": true, "kinetic_energy": "C 59%, H 36%"}, {"frequency_cm-1": 1521, "symmetry": "Ag", "relative_intensity": null, "raman_active": true, "kinetic_energy": "C 58%, N 24%, H 18%", "motion": "stretches C–N"}, {"frequency_cm-1": 1521, "symmetry": "Au", "relative_intensity": 2, "raman_active": false, "kinetic_energy": "C 58%, N 24%, H 17%", "motion": "stretches C–N"}, {"frequency_cm-1": 1538, "symmetry": "Ag", "relative_intensity": null, "raman_active": true, "kinetic_energy": "C 47%, H 39%"}, {"frequency_cm-1": 1539, "symmetry": "Au", "relative_intensity": 0, "raman_active": false, "kinetic_energy": "C 47%, H 40%"}, {"frequency_cm-1": 1570, "symmetry": "Au", "relative_intensity": 31, "raman_active": false, "kinetic_energy": "C 68%, O 26%", "motion": "stretches C–O antisymmetrically"}, {"frequency_cm-1": 1579, "symmetry": "Ag", "relative_intensity": null, "raman_active": true, "kinetic_energy": "C 69%, O 27%", "motion": "stretches C–O antisymmetrically"}, {"frequency_cm-1": 1621, "symmetry": "Au", "relative_intensity": 0, "raman_active": false, "kinetic_energy": "C 87%", "motion": "stretches C–C"}, {"frequency_cm-1": 1621, "symmetry": "Ag", "relative_intensity": null, "raman_active": true, "kinetic_energy": "C 87%", "motion": "stretches C–C"}, {"frequency_cm-1": 1653, "symmetry": "Ag", "relative_intensity": null, "raman_active": true, "kinetic_energy": "C 86%", "motion": "stretches C–C"}, {"frequency_cm-1": 1654, "symmetry": "Au", "relative_intensity": 0, "raman_active": false, "kinetic_energy": "C 86%", "motion": "stretches C–C"}, {"frequency_cm-1": 2973, "symmetry": "Ag", "relative_intensity": null, "raman_active": true, "kinetic_energy": "H 95%", "motion": "stretches C–H symmetrically"}, {"frequency_cm-1": 2982, "symmetry": "Au", "relative_intensity": 2, "raman_active": false, "kinetic_energy": "H 95%", "motion": "stretches C–H symmetrically"}, {"frequency_cm-1": 3005, "symmetry": "Ag", "relative_intensity": null, "raman_active": true, "kinetic_energy": "H 91%", "motion": "stretches C–H antisymmetrically"}, {"frequency_cm-1": 3016, "symmetry": "Ag", "relative_intensity": null, "raman_active": true, "kinetic_energy": "H 94%", "motion": "stretches C–H symmetrically"}, {"frequency_cm-1": 3016, "symmetry": "Au", "relative_intensity": 3, "raman_active": false, "kinetic_energy": "H 94%", "motion": "stretches C–H"}, {"frequency_cm-1": 3022, "symmetry": "Ag", "relative_intensity": null, "raman_active": true, "kinetic_energy": "H 95%", "motion": "stretches C–H symmetrically"}, {"frequency_cm-1": 3022, "symmetry": "Au", "relative_intensity": 2, "raman_active": false, "kinetic_energy": "H 95%", "motion": "stretches C–H symmetrically"}, {"frequency_cm-1": 3028, "symmetry": "Au", "relative_intensity": 2, "raman_active": false, "kinetic_energy": "H 91%", "motion": "stretches C–H antisymmetrically"}, {"frequency_cm-1": 3064, "symmetry": "Ag", "relative_intensity": null, "raman_active": true, "kinetic_energy": "H 91%", "motion": "stretches C–H antisymmetrically"}, {"frequency_cm-1": 3065, "symmetry": "Au", "relative_intensity": 1, "raman_active": false, "kinetic_energy": "H 91%", "motion": "stretches C–H antisymmetrically"}, {"frequency_cm-1": 3082, "symmetry": "Au", "relative_intensity": 3, "raman_active": false, "kinetic_energy": "H 91%", "motion": "stretches C–H antisymmetrically"}, {"frequency_cm-1": 3085, "symmetry": "Ag", "relative_intensity": null, "raman_active": true, "kinetic_energy": "H 91%", "motion": "stretches C–H antisymmetrically"}, {"frequency_cm-1": 3105, "symmetry": "Au", "relative_intensity": 100, "raman_active": false, "kinetic_energy": "H 91%", "motion": "stretches N–H"}, {"frequency_cm-1": 3105, "symmetry": "Ag", "relative_intensity": null, "raman_active": true, "kinetic_energy": "H 91%", "motion": "stretches N–H"}, {"frequency_cm-1": 3159, "symmetry": "Ag", "relative_intensity": null, "raman_active": true, "kinetic_energy": "H 92%", "motion": "stretches C–H"}, {"frequency_cm-1": 3159, "symmetry": "Au", "relative_intensity": 0, "raman_active": false, "kinetic_energy": "H 92%", "motion": "stretches C–H"}, {"frequency_cm-1": 3172, "symmetry": "Au", "relative_intensity": 0, "raman_active": false, "kinetic_energy": "H 92%", "motion": "stretches C–H"}, {"frequency_cm-1": 3172, "symmetry": "Ag", "relative_intensity": null, "raman_active": true, "kinetic_energy": "H 92%", "motion": "stretches C–H"}, {"frequency_cm-1": 3182, "symmetry": "Ag", "relative_intensity": null, "raman_active": true, "kinetic_energy": "H 91%", "motion": "stretches C–H"}, {"frequency_cm-1": 3182, "symmetry": "Au", "relative_intensity": 0, "raman_active": false, "kinetic_energy": "H 91%", "motion": "stretches C–H"}, {"frequency_cm-1": 3194, "symmetry": "Au", "relative_intensity": 0, "raman_active": false, "kinetic_energy": "H 91%", "motion": "stretches C–H"}, {"frequency_cm-1": 3195, "symmetry": "Ag", "relative_intensity": null, "raman_active": true, "kinetic_energy": "H 91%", "motion": "stretches C–H"}, {"frequency_cm-1": 3251, "symmetry": "Ag", "relative_intensity": null, "raman_active": true, "kinetic_energy": "H 91%", "motion": "stretches C–H"}, {"frequency_cm-1": 3251, "symmetry": "Au", "relative_intensity": 1, "raman_active": false, "kinetic_energy": "H 91%", "motion": "stretches C–H"}]}, "structure": {"cell": {"a": 7.261, "b": 8.252, "c": 8.762, "alpha": 81.04, "beta": 84.85, "gamma": 73.98}, "sites": [["N", "2i", 0.2646, 0.86, 0.992], ["N", "2i", 0.4297, 0.2354, 0.9509], ["H", "2i", 0.0639, 0.7452, 0.4919], ["H", "2i", 0.1125, 0.3568, 0.539], ["H", "2i", 0.1367, 0.7337, 0.7468], ["H", "2i", 0.1794, -0.0145, 0.4884], ["H", "2i", 0.1672, 0.4782, 0.1281], ["H", "2i", 0.2346, 0.1491, 0.3541], ["H", "2i", 0.2917, 0.5791, 0.3385], ["H", "2i", 0.3052, 0.2514, 0.8947], ["H", "2i", 0.3674, 0.5196, 0.6021], ["H", "2i", 0.3681, 0.9359, 0.1814], ["H", "2i", 0.4153, 0.0069, 0.6653], ["H", "2i", 0.4661, 0.1803, 0.5397], ["Cu", "1a", 0, 0, 0], ["C", "2i", 0.0555, 0.1803, 0.7299], ["C", "2i", 0.0752, 0.2355, 0.5573], ["C", "2i", 0.2263, 0.102, 0.4778], ["C", "2i", 0.287, 0.6897, 0.7718], ["C", "2i", 0.3164, 0.4289, 0.1568], ["C", "2i", 0.3575, 0.7493, 0.8888], ["C", "2i", 0.388, 0.4851, 0.2741], ["C", "2i", 0.3964, 0.8631, 0.0857], ["C", "2i", 0.4173, 0.5721, 0.6916], ["C", "2i", 0.4235, 0.062, 0.5432], ["C", "2i", 0.4478, 0.3112, 0.0759], ["O", "2i", 0.0007, 0.045, 0.7712], ["O", "2i", 0.0938, 0.2643, 0.8243]], "relaxed_in": "r²SCAN+rVV10", "starting_structure": "a measured one from the Crystallography Open Database"}, "ground_state": {"method": "r²SCAN+rVV10", "program": "dft", "energy_above_hull_meV_per_atom": 148, "magnetic_order": "ferromagnetic", "kind_of_order_is_decided_in_this_method": false}, "notes_on_the_results": {"notes": ["The Born charges, as means over directions and each element's atoms, are −0.69 for N, 0.10 for H, 1.57 for Cu, 0.19 for C and −1.32 for O. A line's dipole needn't follow from the mean Born charges, since their principal values run from −1.43 to −0.27 for N, from −0.29 to 1.69 for H, from 0.59 to 2.18 for Cu, from −0.37 to 2.46 for C and from −2.24 to −0.61 for O.", "The lowest vibration at Γ, at 46 cm⁻¹, is too near zero to tell whether the crystal would distort.", "The remaining notes are on the crystal's structure and ground state.", "Its volume ends 6% smaller than in the measured structure from which it began. The calculation leaves out thermal and zero-point expansion.", "The magnetic order is undecided, since the lowest states are too close to rank with confidence. The spins lie 7.3 Å or more apart and hardly couple, so they would be paramagnetic at all but the lowest temperatures."]}, "run_times": {"this_property": ["r²SCAN+rVV10 finite-difference Γ-point phonons with their ground state (55 atoms, 36 k-points, spin-polarised): 31 min on 16 vCPUs (AMD EPYC).", "r²SCAN+rVV10 single point with Berry-phase polarisation, 166 runs (55 atoms, 4×4×4 k-mesh, spin-polarised): 22 s to 1.8 min each on 16 vCPUs, summing to 2.7 h.", "HSE06 single point (55 atoms, 12 k-points, spin-polarised): 65 s on 16 vCPUs (Intel Xeon).", "HSE06 DFPT permittivity and Born charges with their ground state (55 atoms, 12 k-points, further k-points of its own for the field's response, spin-polarised): 7.6 min on 32 vCPUs (Intel Xeon).", "Together these used 56 vCPU-hours."]}}